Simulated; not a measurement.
{"formula": "Ti5C3As2", "space_group": "R-3m", "property": "Bader charges", "method": {"name": "r²SCAN, with Bader's analysis of the density", "program": "our DFT code", "known_error": "In our tests on over 100 crystals, our DFT code's and VASP's mean charges of an element differed by 0.01 e in the median, and by about 0.3 e at most, in perchlorates, where our DFT code's match a calculation with all the electrons."}, "notes": ["Sites are numbered by element in the order of the structure's list, and are given only where an element's atoms differ by 0.05 e or more.", "A Bader charge is not an oxidation state: in a salt it's usually smaller, and in an alloy it also counts how the atoms share the space.", "Our own script averages the atoms' charges, and gives any maximum of the density on a bond between two like atoms of a non-metal or metalloid to those atoms.", "Electrons between the atoms, as in an electride, count as an atom's unless the density has a maximum there."], "values": {"mean_charges_e": {"Ti": 1.63, "C": -1.96, "As": -1.14}, "charges_of_unlike_sites_e": {"Ti1": 1.75, "Ti2": 1.59, "Ti3": 1.62, "C1": -2.02, "C2": -1.93}, "mean_basin_volumes_Å3": {"Ti": 8.7, "C": 13.4, "As": 21.0}}, "structure": {"cell": {"a": 3.171, "c": 43.411}, "sites": [["Ti", "3a", 0, 0, 0], ["Ti", "6c", 0, 0, 0.1928], ["Ti", "6c", 0, 0, 0.2793], ["C", "3b", 0, 0, 0.5], ["C", "6c", 0, 0, 0.3625], ["As", "6c", 0, 0, 0.0973]], "relaxed_in": "r²SCAN", "starting_structure": "a calculated one, made by putting other elements into a structure from the Materials Project or the Crystallography Open Database and relaxing it with the learned potential PET-OMat"}, "ground_state": {"method": "r²SCAN", "program": "our DFT code", "energy_above_hull_meV_per_atom": 6, "magnetic_order": "none"}, "run_times": {"this_property": ["Our DFT code, r²SCAN single point with Bader charges (10 atoms, 1,024 k-points): 24 s on 4 vCPUs (AMD EPYC)."]}}